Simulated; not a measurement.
{"fragment": "Cp", "formula": "C5H5", "abbreviations": {"Cp": "cyclopentadienyl, C5H5"}, "face": "TiN(100)", "about": "Part of a network of reactions for the thermal atomic layer deposition of TiN on itself. The slab was cut from the crystal at rev-vdW-DF2's lattice (a = 4.230 Å), and is 6.4 Å thick, with its lowest 50% of atoms held and N and Ti outermost. In rev-vdW-DF2 it had the lowest surface energy of 6 endings with the film's own formula, of 6 low-index faces that aren't polar, each in its smallest cell. In rev-vdW-DF2's tests of this slab with Cl, CO and an adatom, a finer k-mesh than the energies' moved an energy of adsorption by up to 0.03 eV (1.4%), a wider cell (where the site was the same) by 0.010 eV (0.5%), and more held layers by 0.12 eV (6.2%), where the percentages are of those energies' mean size. Its low work function can bring the program's warning of density in the vacuum, but 7.5 Å more vacuum moved the energies of NH₃, NH₂ and Br by under 0.001 eV (0.1% of their binding). Vibrations are taken on a rigid slab, so by the reduced mass the stretch of a bond to one of its N, other than H's, can be a quarter or more too low.", "method": "Plane-wave PAW DFT. rev-vdW-DF2 made the structures and vibrations, from starts that learned potentials proposed, and r²SCAN+rVV10, optB88-vdW and RPBE are single points on those structures. optB88-vdW is close kin to rev-vdW-DF2, so their agreement shows little, and RPBE has no dispersion, so it binds large fragments too weakly. A star marks what is adsorbed. Each fragment is alone in its cell on a clean face, where a film that grows is crowded and rough. Energies are electronic, with no zero-point energy unless they say so. The slab is Ti48N48, with its lowest 48 atoms held, in a cell of 1.07 nm² by 22.5 Å, with a dipole correction. Its k-mesh is 2×2 shifted for structures and 3×3 for energies, which are extrapolated from a Gaussian smearing of 0.2 eV. Each energy had a search for lower electronic states. rev-vdW-DF2's also tested for a magnet, and the other methods have spin only where it found one. Free molecules and solids were relaxed in rev-vdW-DF2 too, in cells and meshes of their own, and each method has one cutoff for them and the slab. Atoms count as bonded within 1.22 times the sum of their covalent radii plus 0.1 Å, and hollows of different stacking aren't told apart. Wavenumbers are with the slab held still, so by the reduced mass the stretch of a bond to one of its atoms is too low, by up to about half where that atom is much the lighter.", "search": "The learned potential PET-MAD relaxed 112 starts, which were made by docking it at random sites. It then tried 96 changes to the lowest. Another learned potential relaxed 144 more starts. DFT relaxed 5 of the proposed structures.", "known_errors": ["Against 9 binding energies of H, O and small molecules on Ru, Rh and Ir, derived from measurements, the mean absolute error was 0.33 eV (29% of the mean size) in rev-vdW-DF2, 0.49 (43%) in r²SCAN+rVV10, 0.33 (29%) in optB88-vdW and 0.29 (25%) in RPBE. In rev-vdW-DF2, all of them were too strong. RPBE's error is mostly that of NH₃ and two alkanes, which it binds too weakly or not at all. In rev-vdW-DF2, 7 differences between them of over 0.2 eV (0.61 on average) were 25% off, and 100% had the right sign. So rev-vdW-DF2 missed our pass mark (0.2 eV and 25%, with differences under 50% off and 85% right in sign). Trends between faces are barely tested. No measured case had a halogen, a precursor or a large ligand, or was on Mo or a compound.", "A random 75 early fragments were searched again, about three times as hard and from another seed. In rev-vdW-DF2 that found a state over 0.1 eV lower (3% of a mean formation energy) in 6 of them, by at most 0.8 eV. The larger ones among them had had about 50 to 65 starts on PET-MAD, where later ones have 112."], "formation_energy_eV": {"reaction": "5 CH4(g) → (Cp)* + 7.5 H2(g)", "rev-vdW-DF2": 4.79, "r²SCAN+rVV10": 5.3, "optB88-vdW": 4.64, "RPBE": 6.36, "range": "1.72 eV, 33% of their mean size (0.66 eV without RPBE)", "signs": "agree"}, "in_rev-vdW-DF2": {"bonded": "C to 1 Ti", "bonds_to_the_slab_Å": {"C5–Ti(s)": [2.66]}, "own_bonds_Å": {"C1–C3": 1.42, "C3–C5": 1.43, "C5–C7": 1.42, "C1–C9": 1.42, "C7–C9": 1.42}, "bader_charge_e": -0.58, "bader_charges_e": {"C1": -0.12, "C3": -0.15, "C5": -0.16, "C7": -0.12, "C9": -0.1}, "work_function_eV": {"clean": 3.17, "with_it": 3.64}, "d_band_centre_of_the_bonded_atoms_when_clean_eV": 0.79, "largest_move_of_a_slab_atom_Å": 0.17, "wavenumbers_cm-1": "39 64 69 170 214 220 593 604 687 691 724 791 813 828 842 987 989 1030 1044 1108 1235 1334 1340 1409 1411 3062 3077 3103 3110 3127", "poses_and_their_eV_above_it_on_the_structures_mesh": [["C to 1 Ti", 0.0], ["C to 1 Ti (×5)", 0.47]], "structure_Å": "C1 0.00 0.00 2.56; H2 -0.83 -0.70 2.69; C3 1.37 -0.36 2.45; H4 1.78 -1.36 2.58; C5 2.13 0.85 2.43; H6 3.22 0.92 2.57; C7 1.23 1.94 2.54; H8 1.50 2.99 2.66; C9 -0.09 1.41 2.61; H10 -1.00 1.99 2.75; Ti(s) 2.93 1.19 -0.08"}, "run_times": ["a search for a fragment's poses with the learned potential PET-MAD (106 atoms): 987 s on 16 vCPUs (Intel Xeon).", "relaxations with a learned potential, and not DFT (106 atoms): 16 s on one shared H100.", "rev-vdW-DF2 relaxation of a slab, 6 runs (96 to 106 atoms): 72 to 746 s each on 16 vCPUs (Intel Xeon).", "rev-vdW-DF2 single point on a slab, with a search for lower electronic states, 3 runs (96 to 106 atoms): 50 to 811 s each on 16 vCPUs (AMD EPYC, Intel Xeon).", "r²SCAN+rVV10 single point on a slab, with a search for lower electronic states, 2 runs (96 to 106 atoms): 131 to 303 s each on 16 vCPUs (AMD EPYC, Intel Xeon).", "optB88-vdW single point on a slab, with a search for lower electronic states, 2 runs (96 to 106 atoms): 79 to 105 s each on 16 vCPUs (Intel Xeon).", "RPBE single point on a slab, with a search for lower electronic states, 2 runs (96 to 106 atoms): 47 to 87 s each on 16 vCPUs (Intel Xeon).", "rev-vdW-DF2 force constants of an adsorbate by finite differences in the DFT code, 2 runs (106 atoms): 412 to 1,279 s each on 16 vCPUs (AMD EPYC, Intel Xeon)."]}